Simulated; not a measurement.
{"formula": "La2Pt4ZnSb3", "space_group": "P-4m2", "property": "orbital make-up of the electronic states", "method": {"name": "r²SCAN, with Löwdin's projections of the states", "program": "our DFT code", "known_error": "In our tests on 61 crystals, our DFT code and VASP agreed within 0.05 eV on a centre and 1 point on a share nine times in ten, but another choice of orbitals often changes a share by 10 to 60% of itself, and typically moves a centre by 0.1 eV, or by 0.3 for an early metal's d and 0.7 for a metal's p."}, "notes": ["Our DFT code projects the states on free atoms' orbitals, made orthogonal by Löwdin's method, and our own script averages over energy, so counts and shares are approximate.", "A shell's centre is the mean energy of the middle 80% of its filled states, over all its element's atoms, and its marks are the means around their 10% and 90% points. Its count includes its share of the bonds, so a formally empty shell has one too.", "In our tests against measurement (in arXiv:1505.05245 and arXiv:2007.11150), r²SCAN put the d states of Zn and Cd 1.6 to 3.2 eV too high.", "Energies are from the Fermi level, and states are counted down to −12 eV, or −17 for La 5d, Zn 3d, Sb 5s and Sb 5p. A shell may have gaps between its marks, so its centre is a mean and needn't be a level. Weight in a distant band can pull a mark far out, and the centre too.", "Densities of states are of both spins, and are converged to about 5%, except beside narrow peaks and in dips. Those at the Fermi level are averaged over about 0.1 eV, so beside a steep edge they take in its tail.", "The rest of the states lies in shells that aren't named, such as most elements' outer s, or in no orbital, as between the atoms. Most metals' empty p shells aren't projected on, so their neighbours' counts and shares take in part of that weight.", "The d shell of La is wide enough to take in part of the neighbours' states, so its weight in the filled states and at the Fermi level can be too high.", "The f shell of La is empty in the free atom, so its count is mixed in from other states, and its weight in the filled states and at the Fermi level depends much on the projection.", "These states are calculated without spin–orbit coupling, which would split Pt 5d and Sb 5p."], "values": {"filled_shells": {"La 5d": {"electrons_per_atom": 2.2, "centre_eV": -2.61, "lower_mark_eV": -7.7, "upper_mark_eV": -0.3}, "La 4f": {"electrons_per_atom": 0.2, "centre_eV": -1.96, "lower_mark_eV": -5.2, "upper_mark_eV": -0.2}, "Pt 5d": {"electrons_per_atom": 9.1, "centre_eV": -3.66, "lower_mark_eV": -5.5, "upper_mark_eV": -1.8}, "Zn 3d": {"electrons_per_atom": 10.0, "centre_eV": -7.38, "lower_mark_eV": -7.5, "upper_mark_eV": -6.8}, "Sb 5s": {"electrons_per_atom": 1.5, "centre_eV": -10.47, "lower_mark_eV": -11.4, "upper_mark_eV": -4.5}, "Sb 5p": {"electrons_per_atom": 3.4, "centre_eV": -4.17, "lower_mark_eV": -6.5, "upper_mark_eV": -0.9}}, "states_at_the_fermi_level_per_eV_per_atom": 0.43, "mean_states_per_eV_per_atom_in_ranges_from_the_fermi_level": {"−1.5 to 0 eV": 0.54, "−0.3 to 0 eV": 0.47, "0 to 0.3 eV": 0.39, "0 to 1.5 eV": 0.36}, "shares_at_the_fermi_level_percent": {"La 5d": 32, "Pt 5d": 20, "Sb 5p": 19, "La 4f": 5, "Sb 5s": 3, "the rest": 20}, "states_at_the_fermi_level_per_eV_per_atom_of_its_element": {"La 5d": 0.7, "La 4f": 0.12, "Pt 5d": 0.22, "Zn 3d": 0.01, "Sb 5s": 0.037, "Sb 5p": 0.27}}, "structure": {"cell": {"a": 4.574, "c": 10.48}, "sites": [["La", "2g", 0, 0.5, 0.245], ["Pt", "1a", 0, 0, 0], ["Pt", "1b", 0.5, 0.5, 0], ["Pt", "2g", 0, 0.5, 0.6201], ["Zn", "1c", 0.5, 0.5, 0.5], ["Sb", "1d", 0, 0, 0.5], ["Sb", "2g", 0, 0.5, 0.8675]], "relaxed_in": "r²SCAN", "starting_structure": "a calculated one from the Alexandria database"}, "ground_state": {"method": "r²SCAN", "program": "our DFT code", "energy_above_hull_meV_per_atom": 33, "magnetic_order": "none"}, "notes_on_the_results": {"notes": ["Within 1.5 eV of the Fermi level the density of states, per eV and atom and averaged over about 0.1 eV, is highest (0.68) at −1.15 eV. Within 1.5 eV of the Fermi level it is lowest (0.30) at +1.10 eV."]}, "run_times": {"this_property": ["Our DFT code, r²SCAN single point with density of states (10 atoms, 256 k-points, 1,372-point k-mesh for the density of states): 38 s on 16 vCPUs (AMD EPYC)."]}}